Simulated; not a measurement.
{"formula": "CaP7", "space_group": "P2_1/c", "property": "surface energy and band edges", "of": {"face": "(0 0 1)", "termination": "CaP, with 2 P at 0.96 Å beneath it as cut"}, "method": {"name": "r²SCAN on a slab, with HSE06 for the band edges that are marked so", "program": "dft", "known_error": "In our tests on ten faces, ionisation energies were on average 0.4 eV off in HSE06 and 0.8 in r²SCAN, and up to 1.1 and 1.7 too low (MgO), and seven faces' affinities 0.3 and 0.4 eV off on average, and up to 0.9 and 1.2; the surface energy is untested."}, "notes": ["The band edges are the crystal's own, and leave out the face's states in the gap.", "The cut breaks 10.1 Ca–P (3.00 to 3.16 Å) and 3.4 P–P (2.19 Å) bonds per nm², for the two new faces together.", "The slab is bare and stoichiometric. A learned potential (PET-OMat) chose its cut and starting positions, from which r²SCAN relaxed it, with its middle held. A reconstruction may have been missed.", "The remaining notes are on the crystal's structure and ground state.", "The gap in r²SCAN is typically 20 to 30% too narrow, by our tests."], "values": {"surface_energy_J_per_m2": 0.73, "ionisation_energy_eV": 4.74, "electron_affinity_eV": 3.55, "ionisation_energy_hse06_eV": 4.98, "electron_affinity_hse06_eV": 3.36, "gap_at_face_eV": 0.72, "empty_surface_states_below_conduction_bottom_eV": 0.47, "tensile_surface_stress_averaged_over_directions_N_per_m": 0.3, "outer_atoms_move_out_from_slab_middle_A": {"Ca": -0.54, "P": -0.04}}, "structure": {"cell": {"a": 10.416, "b": 5.698, "c": 13.187, "beta": 122.76}, "sites": [["Ca", "4e", 0.2411, 0.1054, 0.2769], ["P", "4e", 0.0002, 0.5395, 0.9173], ["P", "4e", 0.0437, 0.2014, 0.8636], ["P", "4e", 0.2153, 0.0514, 0.0404], ["P", "4e", 0.223, 0.702, 0.9715], ["P", "4e", 0.3613, 0.5886, 0.2754], ["P", "4e", 0.4193, 0.5608, 0.1388], ["P", "4e", 0.4252, 0.2146, 0.0666]], "relaxed_in": "r²SCAN", "starting_structure": "a guess, made by putting other elements into another crystal's structure, and relaxing or resizing it with learned potentials", "slab": {"atoms": 64, "thickness_A": 22.2, "surface_cell": {"a": 5.7, "b": 10.42, "gamma": 90.0}}}, "ground_state": {"method": "r²SCAN", "program": "dft", "energy_above_hull_meV_per_atom": 0, "magnetic_order": "none"}, "run_times": {"this_property": ["The learned potential PET-OMat, first guess at the structure, which DFT may not use (32 atoms): 14 s on 4 vCPUs (AMD EPYC).", "The learned potential PET-OMat, screening and relaxations of candidate slabs, 3 runs (at most 128 atoms): from 97 s (1 face) to 11 min (13 faces) on 16 vCPUs, summing to 15 min.", "r²SCAN relaxation in a fixed cell, 7 runs (cell with vacuum): from 21 s (64 atoms, 3 k-points, 5 steps) to 2.7 min (96 atoms, 28 k-points, 6 steps) on 16 vCPUs (AMD EPYC), summing to 6.3 min.", "r²SCAN single point, 11 runs: from 8 s (64 atoms, 3 k-points, cell with vacuum) to 2.8 min (96 atoms, 50 k-points, cell with vacuum) on 16 vCPUs (AMD EPYC), summing to 8.0 min.", "r²SCAN single point (32 atoms, 6 k-points, cell with vacuum): 27 s on 4 vCPUs (AMD EPYC).", "r²SCAN single point with band energies, 3 runs: from 11 s (32 atoms, 30 k-points, bands at 1 k-point) to 2.1 min (96 atoms, 8 k-points, bands at 18 k-points, cell with vacuum) on 16 vCPUs (AMD EPYC), summing to 3.6 min.", "r²SCAN single point with band energies (32 atoms, 12 k-points, bands at 1 k-point): 14 s on 4 vCPUs (AMD EPYC).", "HSE06 single point with band energies (32 atoms, 18 k-points, bands at 4 k-points): 29 s on 32 vCPUs (AMD EPYC).", "HSE06 single point, 3 runs (cell with vacuum): from 52 s (32 atoms, 6 k-points) to 3.9 min (64 atoms, 8 k-points) on 16 vCPUs (AMD EPYC), summing to 5.9 min.", "Together these used 11 vCPU-hours.", "These runs were for 3 cuts of its faces together."]}}